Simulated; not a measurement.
{"formula": "Ge(TeO3)2", "space_group": "P2_1/c", "property": "point defect", "of": {"defect": "Te on Ge's site"}, "method": {"name": "HSE06 supercell at one k-point, with the atoms held where r²SCAN left them after a search in PBEsol, and corrected for its size", "program": "VASP 6.6.1, with our DFT code for the band gap and the permittivities, and pydefect 0.10.1 for the correction", "known_error": "This sort of defect wasn't checked systematically, but donors' levels deeper than 0.1 eV were 0.3 eV from measured ones on average, and anion vacancies' 0.5 eV."}, "notes": ["Charges from +2 to 0 were calculated, in a supercell of 72 atoms whose images lie 10.5 Å apart. There, at one mean-value k-point, away from Γ, VASP relaxed eleven defect structures with PBEsol, and then, with r²SCAN, the best at each charge that the defect held. A relaxation stops, often at its first step in the second functional, once it is predicted to gain under 4 meV more in the first or 8 meV in the second, and that gain is counted. One that runs out of steps may have up to 50 meV left. The size correction (after Kumagai and Oba) uses a static permittivity of 7.6 to 9.2 by axis.", "Only the nearest neighbours are listed, so longer bonds may be left out.", "The remaining notes are on the crystal's structure and ground state.", "The gap in r²SCAN is typically 20 to 30% too narrow, by our tests."], "caution": "Some of these results are doubtful; see the notes after them.", "values": {"host_band_gap_eV": 5.38, "stable_charges": [2, 0], "further_charges_may_be_stable": true, "transition_levels": [{"charges": "+2/0", "above_valence_band_eV": 2.69, "below_conduction_band_eV": 2.69}]}, "structure": {"cell": {"a": 5.249, "b": 7.129, "c": 8.955, "beta": 124.51}, "sites": [["Ge", "2a", 0, 0, 0], ["Te", "4e", 0.3, 0.1565, 0.7804], ["O", "4e", 0.1867, 0.0877, 0.2383], ["O", "4e", 0.2742, 0.7076, 0.588], ["O", "4e", 0.2882, 0.1477, 0.9887]], "relaxed_in": "r²SCAN", "starting_structure": "a measured one from the Crystallography Open Database"}, "ground_state": {"method": "r²SCAN", "program": "our DFT code", "energy_above_hull_meV_per_atom": 0, "magnetic_order": "none"}, "notes_on_the_results": {"notes": ["VASP then ran HSE06 on three of the defect's structures and on the perfect cell, with the atoms held. Those are the states that were stable in r²SCAN or might become so, and the hybrid hasn't tested any other charge. The valence-band top is the perfect cell's highest level, moved by r²SCAN's step from its k-point to the true top, and the gap of 5.4 eV is HSE06's by our DFT code. These values leave out spin–orbit coupling, which narrows the ground state's gap by 0.09 eV.", "As the Fermi level rises through the gap, the defect's charge goes from +2 to 0. (+2/0) lies 2.69 eV above the valence-band top and 2.69 eV below the conduction-band bottom. It takes more than one electron at once (negative U), and there the charge +1 lies 0.13 eV higher. No negative state was found to be stable in the gap.", "Counting from the valence-band top, the study from r²SCAN's energies, in the same gap, has (+2/0) at 2.75 eV.", "At a charge of +2, it has 6 O at 1.92 Å, where Ge had 6 O at 1.89 Å. At a charge of 0, it has 5 O at 1.97 to 2.13 Å, where Ge had 6 O at 1.89 Å (of which 1 O is now 2.55 Å away).", "No run was made at a negative charge, since the search stops where PBEsol shows no level of the defect's own for more electrons, so such a state isn't ruled out.", "HSE06 often makes so wide a gap too narrow, by a few tenths of an eV or, in the widest, by over 2 eV, so levels may lie further from one edge or both than is given, and one just inside the true gap may be missed."]}, "run_times": {"this_property": ["Our DFT code, r²SCAN single point (18 atoms, 36 k-points): 9 s on 4 vCPUs (AMD EPYC).", "Our DFT code, HSE06 single point with band energies (18 atoms, 24 k-points, bands at 4 k-points): 73 s on 16 vCPUs (AMD EPYC).", "Our DFT code, r²SCAN single point with band energies (18 atoms, 64 k-points, bands at 4 k-points): 19 s on 4 vCPUs (AMD EPYC).", "Our DFT code, r²SCAN DFPT Γ-point phonons, permittivity and Born charges with their ground state (18 atoms, 36 k-points, further k-points of its own for the field's response): 38 s on 16 vCPUs (AMD EPYC).", "pydefect, finite-size charge corrections, 10 runs: 2 to 3 s each on 4 vCPUs, summing to 24 s.", "Its runs, timed or not, include those on the perfect crystal, and the semilocal search for the defect's structures."]}}